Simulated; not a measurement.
{"formula": "Cu(NH3)2Br", "space_group": "C2/c", "property": "large polarons", "method": {"name": "r²SCAN+rVV10, by Fröhlich's model and Feynman's solution of it, from the band masses, the Born charges and the vibrations at Γ, with the response to a field in r²SCAN", "program": "dft", "known_error": "In our tests on six simple semiconductors and halides, the electrons' coupling lay within 20% of the value that follows from measurements in five (listed by Devreese, arXiv:cond-mat/0004497) and was half of it in CuCl (whose measured phonon we took from memory), and holes, edges of d or f bands and compounds of Pb, Bi or Po weren't tested."}, "notes": ["Spin–orbit coupling is left out. Where an edge is made of the levels of Br, other than s levels, it can change that carrier's mass severalfold, and the other values change with the mass.", "Masses are in electron masses, at the polar phonons' energy from each band edge, and α is the Fröhlich coupling. The model leaves out short-range forces, which can trap a carrier whatever its α.", "Here k is in the reciprocal vectors of the cell that is given.", "The remaining notes are on the crystal's structure and ground state.", "r²SCAN+rVV10 puts Cu's and Ag's filled d levels too high, so such a compound's gap is typically 0.6 to 1.1 eV too narrow, and can close."], "caution": "Some of these results are doubtful; see the notes after them.", "values": {"electron_frohlich_coupling": 2.92, "electron_polaron_binding_meV": 59, "electron_polaron_mass_m_e": 0.92, "hole_frohlich_coupling": null, "hole_polaron_binding_meV": null, "hole_polaron_mass_m_e": null, "mean_longitudinal_polar_phonon_meV": 19}, "structure": {"cell": {"a": 6.652, "b": 12.671, "c": 5.655, "beta": 114.31}, "sites": [["Cu", "4a", 0, 0, 0], ["N", "8f", 0.1731, 0.1236, 0.0924], ["H", "8f", 0.0856, 0.1915, 0.0773], ["H", "8f", 0.216, 0.3806, 0.7172], ["H", "8f", 0.2383, 0.3689, 1.0181], ["Br", "4e", 0, 0.3701, 0.25]], "relaxed_in": "r²SCAN+rVV10", "starting_structure": "a measured one from the Crystallography Open Database"}, "ground_state": {"method": "r²SCAN+rVV10", "program": "dft", "energy_above_hull_meV_per_atom": 21, "magnetic_order": "none"}, "notes_on_the_results": {"notes": ["ε∞ is 3.25 and ε₀ is 5.86, and 1/ε∞ − 1/ε₀, as a mean over directions, is 0.138. The longitudinal polar modes that screen most lie between 10 and 90 meV. One mean stands for them only roughly.", "Electrons, at Γ: the conductivity mass is 0.50, and α uses ⟨√m⟩² = 0.51. Summed over the polar modes, α is 2.92, and with a mean phonon of 19 meV the length √(ħ/2mω) is 19.8 Å. The polaron is bound by 58.7 meV, and its mass is 0.92.", "Holes, at the zone-boundary point k = (0, 1, 0): the conductivity mass is 1.3, and α uses ⟨√m⟩² = 1.8. Summed over the polar modes, α is 6.05, and with a mean phonon of 18 meV the length √(ħ/2mω) is 10.8 Å. The polaron is bound by 122 meV, and its mass is 190. With the band's anisotropy, the coupling is taken to add to the polaron's mass as α = 10.61 would in a round band. By direction and band, the masses run from about 0.43 to 69 or more, so one mass stands for them only roughly. The polaron's binding and mass are unsure, since so strongly coupled a carrier may well trap itself and hop, which a large polaron's model doesn't describe. None of these numbers for the holes counts as a value, since in r²SCAN+rVV10 another valley at a point near k = (0, 0.06, 0), or a flat stretch of the band, lies within 0.05 eV of their edge, and the model leaves that out."]}, "run_times": {"this_property": ["r²SCAN+rVV10 finite-difference Γ-point phonons with their ground state (20 atoms, 80 k-points): 2.6 min on 16 vCPUs (Intel Xeon).", "r²SCAN DFPT permittivity and Born charges with their ground state (20 atoms, 80 k-points, further k-points of its own for the field's response): 22 s on 16 vCPUs (AMD EPYC).", "r²SCAN+rVV10 single point with band energies, 3 runs (20 atoms, 48 k-points): from 11 s (bands at 16 k-points) to 14 s (bands at 105 k-points) on 16 vCPUs (Intel Xeon), summing to 38 s.", "r²SCAN+rVV10 single point with band energies (20 atoms, 48 k-points, bands at 13 k-points): 8 s on 4 vCPUs (Intel Xeon).", "Together these used 58 vCPU-minutes."]}}